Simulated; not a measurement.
{"property": "hyperfine couplings of a paramagnetic defect, as ESR and ENDOR would see them", "host": "rutile SnO₂", "formula": "SnO2", "defect": "vanadium (V, which isn't a vacancy) on a site of Sn", "symbol": "V_Sn", "charge": -1, "spin_S": "1", "method": "Every coupling is calculated by DFT, and not measured, in the plane-wave PAW program VASP 6.6.1 (a patched build), with the tensors as in Szász, Hornos, Marsman and Gali (Phys. Rev. B 88, 075202). Each is under its method's name: the screened hybrid HSE06; DD-PBE0, an unscreened hybrid with a share of 1/ε∞ = 0.243 of exact exchange (with ε∞ from r²SCAN in our DFT code); the meta-GGA r²SCAN; or the GGA PBEsol. With less exact exchange a trapped carrier tends to spread further. The cell has 120 sites, on r²SCAN's lattice from our DFT code, with one mean-value k-point, a cutoff of 400 eV and the PAW files O, Sn_d_GW and V_pv. The starting structure and the spin came from an earlier search over sites, shapes and spins, in r²SCAN and HSE06 in our DFT code. HSE06 relaxed it at that spin, aiming at forces under 0.05 eV/Å. Each method was then made self-consistent at that one structure and spin, from HSE06's orbitals. To show the one k-point's error, which is probably smaller in the hybrids, PBEsol was also run on a 2×2×2 Monkhorst–Pack mesh. The contact term includes VASP's perturbative term for the core's polarisation at O and V, which VASP finds with a GGA's potential in every method. It leaves out the frozen core's polarisation at Sn. No zero-field splitting is given, since this method can't give one for spins on heavier atoms or on separate anions. The calculation is scalar-relativistic, with no spin–orbit coupling, and so has no g shift and no orbital term. It has no vibrations either. Nuclear spins, moments and abundances are from EasySpin's table, after Stone (IAEA INDC(NDS)-0658 and 0650). For V the quadrupole moment is from Stone's later table (INDC(NDS)-0833).", "lab_check": "For transition-metal guests' own nuclei, the method missed its check against 28 measured couplings: HSE06's median error in a coupling's size was 39%, with 8 within 30%. DD-PBE0's was 39%, r²SCAN's 51% and PBEsol's 48%. Even the 16 d³ and d⁵ ions of V to Fe, which have little orbital moment, were all too small in size in HSE06, by 30 to 57%. The 5 d⁷ and d⁸ ions of Co, Ni and Cu, whose orbital term is left out, were all too large, by 15 to 216%. For nuclei other than transition-metal guests' own, the method passed its check against 73 measured couplings of 45 centres: HSE06's median error in a coupling's size was 7%, with 65 within 30%. DD-PBE0's was 7%, r²SCAN's 10% and PBEsol's 19%. HSE06's median error in 16 measured quadrupole couplings' sizes was 8%, and 58 of 71 centres had the point group of their source's model. Signs weren't checked, and many of the measured values were read from abstracts or from others' tables. Another 8 measured centres have no finished calculation.", "known_error": "In tests in HSE06 on a few centres, the largest coupling of the atom with the most spin changed by up to 7% in a cell twice as large (5 centres, in SiC, AlN, Si₃N₄ and HfO₂), by up to 3% with a higher cutoff and finer grids (9 centres), and by under 1% when relaxed further (10). In the first two of those tests, weaker couplings changed by up to 11% and 6%. All of those were at the Γ point. For five more centres in smaller cells of InGaZnO₄, In₂O₃ and ZnO, three of them at a mean-value point, the higher cutoff and finer grids changed none by over 4%. In narrower gaps the spin reaches further, and the errors are larger: for Se⁺ in Si, in PBEsol, 512 sites on a mesh changed the nearest Si's coupling by about 20%, and a weaker one by over a factor of two. Each PAW file was tested on a few small radicals or free ions, against all-electron X2C in PySCF in the same functional, with the coupling's operator by our own code. Each isotope below has VASP's error in a for the worst test with s-like spin, and for the worst with pure p or d spin, whose a comes from polarisation alone, where there was such a test. Those errors are percentages of the all-electron HSE06 value, and a positive one lies on the side away from zero. With p or d spin, much of r²SCAN's and PBEsol's difference from HSE06 in a is this error in the core's treatment, so b and the atoms' spins compare the functionals more fairly. The field gradients weren't tested in that way. Quadrupole couplings of B, Zn, Ga, Ge and In may be somewhat off. Searching 47 defects again, with three times the random moves, found a state that was over 0.1 eV lower at 5 of their 154 stable charges (3%), all in oxides.", "definitions": "Couplings are for H = S·A·I, with the state's whole spin S, and include the sign of the isotope's magnetic moment. The isotropic part a is the contact term. The axial part b is half of the dipolar principal value of largest size, so an axial tensor has a + 2b along its axis and a − b across it. At g = 2, 28.0 MHz splits a line by 1 mT. Vzz is the electric field gradient's principal value of largest size, and η is |Vxx − Vyy|/|Vzz|. In the methods other than HSE06, b and Vzz are from the principal values whose axes lie nearest to HSE06's. An atom's spin is the net spin, in electrons, of all the space that is nearer to it than to any other atom, so a vacancy's is shared among its neighbours. The parts by angular momentum are those within its PAW sphere, which misses much of a diffuse orbital and can take in some of a neighbour's. Places are in Å from the defect's middle. They and the axes are in the Cartesian frame of the primitive cell below. A small v is a vacancy.", "notes": ["In PBEsol a level is partly filled, or a filled one lies above an empty one, so there the state isn't a gapped ground state at this spin.", "In PBEsol on the mesh the electrons didn't converge, or VASP stopped with an error, so no values are given there.", "Spin lies in the d shell of V. Except in high-spin d⁵ and octahedral d³, the missing orbital term can change its couplings by up to a factor of three, or even their sign."], "structure_in_HSE06": {"in_words": "One V lies on a 6-fold site of Sn, with 6 O at 2.02 to 2.05 Å.", "atoms_as_element_x_y_z_spin": ["V 0.00 0.00 0.00 1.87", "O -1.43 -1.43 0.00 0.00", "O 1.44 1.43 0.00 0.00", "O 0.91 -0.92 -1.58 0.02", "O -0.91 0.92 1.59 0.02", "O -0.91 0.92 -1.59 0.02", "O 0.91 -0.92 1.59 0.02"]}, "spin_on_all_atoms_by_element": {"HSE06": {"O": 0.1, "Sn": 0.03, "V": 1.87}, "DD-PBE0": {"O": 0.1, "Sn": 0.03, "V": 1.86}, "r²SCAN": {"O": 0.11, "Sn": 0.04, "V": 1.84}, "PBEsol": {"O": 0.27, "Sn": 0.19, "V": 1.54}}, "isotopes": {"⁵¹V": {"I": "7/2", "γ/2π_MHz/T": 11.213, "Q_barn": -0.052, "natural_abundance_percent": 99.75, "tests_on_radicals": {"with pure d spin": {"all_electron_a_in_HSE06_MHz": -278, "VASP's_error_percent": {"HSE06": 1, "PBEsol": 5}}}}, "¹¹⁹Sn": {"I": "1/2", "γ/2π_MHz/T": -15.966, "natural_abundance_percent": 8.59, "tests_on_radicals": {"with s-like spin": {"all_electron_a_in_HSE06_MHz": -4108, "VASP's_error_percent": {"HSE06": -2, "r²SCAN": -3, "PBEsol": 4}}, "with pure p spin": {"all_electron_a_in_HSE06_MHz": -1134, "VASP's_error_percent": {"HSE06": -9, "r²SCAN": -22, "PBEsol": 8}}, "VASP's_error_in_b_in_HSE06_percent": 0}}, "¹⁷O": {"I": "5/2", "γ/2π_MHz/T": -5.774, "Q_barn": -0.0256, "natural_abundance_percent": 0.038, "tests_on_radicals": {"with s-like spin": {"all_electron_a_in_HSE06_MHz": -275, "VASP's_error_percent": {"HSE06": 3, "r²SCAN": 15, "PBEsol": 6}}, "with pure p spin": {"all_electron_a_in_HSE06_MHz": -58.8, "VASP's_error_percent": {"HSE06": 5, "r²SCAN": 69, "PBEsol": 19}}, "VASP's_error_in_b_in_HSE06_percent": 2}}}, "about_the_shells": "No symmetry was imposed on the runs. The approximate point group has those of the crystal's operations that keep the nearby atoms within 0.07 Å (0.2 Å in a flexible network, if its bonds match), and the main spins and their couplings within 15%, in HSE06 or on a mesh if one was run. Spins and tensors are averaged over it, since the supercell and its k-point often have less symmetry than the defect. Where they split like nuclei by more than that, the group found is too low. A shell is the nuclei of one element that lie about as far from the defect's middle and whose principal values match within about 5% of the largest, by symmetry or by chance. Its values are their mean, and its place, neighbours and axis are those of one of them. Only the defect's own atoms, those with the most spin and the most strongly coupled are given, and none that lies nearly as close to the defect's image in the next cell. The values are for one frozen structure, whose spin can be gathered on fewer atoms than ESR finds. A real centre that hops or tunnels between like distortions shows their average, and one on another of the host's sites may differ.", "approximate_point_group": "D2h", "shells": [{"nucleus": "⁵¹V", "count": 1, "role": "the defect's own and the one with the most spin in HSE06", "place_Å": "0.00 0.00 0.00", "neighbours": "6 O at 2.02 to 2.05 Å", "spin_on_each_atom": {"HSE06": 1.867, "DD-PBE0": 1.864, "r²SCAN": 1.841, "PBEsol": 1.539}, "spin_in_its_sphere_in_HSE06": {"s": 0.011, "p": 0.013, "d": 1.829}, "isotropic_a_MHz": {"HSE06": -128, "DD-PBE0": -129, "PBEsol": -81.6}, "core's_part_of_a_in_HSE06_MHz": -241, "axial_b_MHz": {"HSE06": 33.1, "DD-PBE0": 33.2, "r²SCAN": 30.6, "PBEsol": 27.6}, "principal_values_in_HSE06_MHz": [-171, -152, -62.1], "axis_of_b_in_HSE06": "0.00 0.00 1.00", "quadrupole_coupling_eQVzz/h_MHz": {"HSE06": 10.7, "DD-PBE0": 10.7, "r²SCAN": 9.87, "PBEsol": 8.43}, "η_in_HSE06": 0.25}, {"nucleus": "¹¹⁹Sn", "count": 2, "place_Å": "0.00 0.00 3.16", "from_the_nearest_atom_with_the_most_spin_Å": 3.16, "neighbours": "6 O at 2.04 to 2.09 Å", "spin_on_each_atom": {"HSE06": 0.007, "DD-PBE0": 0.007, "r²SCAN": 0.009, "PBEsol": 0.013}, "spin_in_its_sphere_in_HSE06": {"s": 0.009, "p": 0.002}, "isotropic_a_MHz": {"HSE06": -210, "DD-PBE0": -212, "r²SCAN": -310, "PBEsol": -434}, "axial_b_MHz": {"HSE06": -2.43, "DD-PBE0": -2.44, "r²SCAN": -2.14, "PBEsol": -2.75}, "principal_values_in_HSE06_MHz": [-215, -208, -207], "axis_of_b_in_HSE06": "0.00 0.00 1.00"}, {"nucleus": "¹¹⁹Sn", "count": 4, "place_Å": "2.36 2.35 -1.58", "from_the_nearest_atom_with_the_most_spin_Å": 3.68, "neighbours": "6 O at 2.05 to 2.09 Å", "spin_on_each_atom": {"HSE06": 0.003, "DD-PBE0": 0.003, "r²SCAN": 0.004, "PBEsol": 0.006}, "spin_in_its_sphere_in_HSE06": {"s": 0.002, "p": 0.002}, "isotropic_a_MHz": {"HSE06": -56.8, "DD-PBE0": -57.4, "r²SCAN": -103, "PBEsol": -202}, "axial_b_MHz": {"HSE06": -2.02, "DD-PBE0": -2.03, "r²SCAN": -2.11, "PBEsol": -1.38}, "principal_values_in_HSE06_MHz": [-60.8, -54.8, -54.7], "axis_of_b_in_HSE06": "-0.57 -0.57 0.59"}, {"nucleus": "¹¹⁹Sn", "count": 4, "place_Å": "2.35 -2.35 1.60", "from_the_nearest_atom_with_the_most_spin_Å": 3.68, "neighbours": "6 O at 2.03 to 2.08 Å", "spin_on_each_atom": {"HSE06": 0.002, "DD-PBE0": 0.002, "r²SCAN": 0.002, "PBEsol": 0.006}, "spin_in_its_sphere_in_HSE06": {"s": 0.002, "p": 0.001}, "isotropic_a_MHz": {"HSE06": -41.2, "DD-PBE0": -41.7, "r²SCAN": -69.5, "PBEsol": -191}, "axial_b_MHz": {"HSE06": -1.11, "DD-PBE0": -1.11, "r²SCAN": -1.08, "PBEsol": -1.18}, "principal_values_in_HSE06_MHz": [-43.4, -40.3, -39.9], "axis_of_b_in_HSE06": "0.67 -0.67 0.32"}, {"nucleus": "¹⁷O", "count": 2, "place_Å": "1.44 1.43 0.00", "from_the_nearest_atom_with_the_most_spin_Å": 2.03, "neighbours": "1 V at 2.03 Å and 2 Sn at 2.05 Å", "spin_on_each_atom": {"HSE06": 0.002, "DD-PBE0": 0.002, "r²SCAN": -0.001, "PBEsol": -0.008}, "spin_in_its_sphere_in_HSE06": {"s": -0.001, "p": -0.014}, "isotropic_a_MHz": {"HSE06": 3.69, "DD-PBE0": 3.59, "r²SCAN": 2.46, "PBEsol": -0.35}, "core's_part_of_a_in_HSE06_MHz": -1.11, "axial_b_MHz": {"HSE06": 0.82, "DD-PBE0": 0.82, "r²SCAN": 0.97, "PBEsol": 1.05}, "principal_values_in_HSE06_MHz": [5.32, 3.12, 2.62], "axis_of_b_in_HSE06": "0.71 -0.71 0.00", "quadrupole_coupling_eQVzz/h_MHz": {"HSE06": 5.47, "DD-PBE0": 5.45, "r²SCAN": 5.12, "PBEsol": 5.04}, "η_in_HSE06": 0.38}, {"nucleus": "¹⁷O", "count": 4, "place_Å": "0.91 -0.92 1.59", "from_the_nearest_atom_with_the_most_spin_Å": 2.05, "neighbours": "2 Sn at 2.03 to 2.04 Å and 1 V at 2.05 Å", "spin_on_each_atom": {"HSE06": 0.019, "DD-PBE0": 0.019, "r²SCAN": 0.02, "PBEsol": 0.013}, "spin_in_its_sphere_in_HSE06": {"s": -0.001, "p": -0.004}, "isotropic_a_MHz": {"HSE06": 3.25, "DD-PBE0": 3.14, "r²SCAN": 0.91, "PBEsol": 0.66}, "core's_part_of_a_in_HSE06_MHz": -0.16, "axial_b_MHz": {"HSE06": -0.68, "DD-PBE0": -0.68, "r²SCAN": -0.57, "PBEsol": -0.02}, "principal_values_in_HSE06_MHz": [4.55, 3.31, 1.89], "quadrupole_coupling_eQVzz/h_MHz": {"HSE06": 5.68, "DD-PBE0": 5.66, "r²SCAN": 5.39, "PBEsol": 5.09}, "η_in_HSE06": 0.63}, {"nucleus": "¹⁷O", "count": 4, "place_Å": "1.46 1.46 3.21", "from_the_nearest_atom_with_the_most_spin_Å": 3.82, "neighbours": "3 Sn at 2.06 to 2.07 Å", "spin_on_each_atom": {"HSE06": 0.002, "DD-PBE0": 0.003, "r²SCAN": 0.003, "PBEsol": 0.006}, "spin_in_its_sphere_in_HSE06": {"p": 0.002}, "isotropic_a_MHz": {"HSE06": -1.83, "DD-PBE0": -1.84, "r²SCAN": -2.61, "PBEsol": -6.9}, "core's_part_of_a_in_HSE06_MHz": 0.12, "axial_b_MHz": {"HSE06": -0.22, "DD-PBE0": -0.22, "r²SCAN": -0.22, "PBEsol": -0.23}, "principal_values_in_HSE06_MHz": [-2.27, -1.79, -1.44], "quadrupole_coupling_eQVzz/h_MHz": {"HSE06": 6.53, "DD-PBE0": 6.51, "r²SCAN": 6.26, "PBEsol": 6.42}, "η_in_HSE06": 0.04}, {"nucleus": "¹⁷O", "count": 8, "place_Å": "0.93 3.84 -1.60", "from_the_nearest_atom_with_the_most_spin_Å": 4.26, "neighbours": "3 Sn at 2.06 to 2.07 Å", "spin_on_each_atom": {"HSE06": 0.001, "DD-PBE0": 0.001, "r²SCAN": 0.001, "PBEsol": 0.003}, "isotropic_a_MHz": {"HSE06": -0.44, "DD-PBE0": -0.44, "r²SCAN": -0.74, "PBEsol": -5.13}, "core's_part_of_a_in_HSE06_MHz": 0.03, "axial_b_MHz": {"HSE06": -0.15, "DD-PBE0": -0.15, "r²SCAN": -0.15, "PBEsol": -0.06}, "principal_values_in_HSE06_MHz": [-0.75, -0.31, -0.26], "axis_of_b_in_HSE06": "0.11 0.96 -0.27", "quadrupole_coupling_eQVzz/h_MHz": {"HSE06": 6.64, "DD-PBE0": 6.63, "r²SCAN": 6.38, "PBEsol": 6.5}, "η_in_HSE06": 0.07}], "agreement_between_methods": {"about": "Each is against HSE06. The overlap is 1 − Σ|s − s′|/Σ(|s| + |s′|) over all atoms, and is 1 where their spins are the same. The counts and the mean are over the shells above that have a principal value of 5 MHz or more in HSE06, and the mean is of the changes' sizes, in the principal value whose axis lies nearest to that of HSE06's largest. DD-PBE0 has nearly HSE06's share of exact exchange in this host, so their agreement is little test.", "DD-PBE0": {"overlap_of_the_atoms'_spins": 1.0, "shells_with_the_same_sign_of_a": "5 of 5", "same_strongest_shell": true, "mean_change_in_the_largest_principal_value_percent": 1}, "r²SCAN": {"overlap_of_the_atoms'_spins": 0.98, "shells_with_the_same_sign_of_a": "5 of 5", "same_strongest_shell": true, "mean_change_in_the_largest_principal_value_percent": 45}, "PBEsol": {"overlap_of_the_atoms'_spins": 0.82, "shells_with_the_same_sign_of_a": "4 of 5", "same_strongest_shell": true, "mean_change_in_the_largest_principal_value_percent": 154}}, "host_crystal": {"space_group": "P4_2/mnm", "primitive_cell_Å": ["0.0000 0.0000 3.2007", "4.7596 0.0000 0.0000", "0.0000 4.7596 0.0000"], "supercell_matrix": [[-2, 2, -1], [2, -1, -2], [-2, -2, 1]], "nearest_image_Å": 12.4}, "run_times": ["a rough start in PBEsol or PBEsol+U, an HSE06 relaxation, and the couplings in HSE06 and then in the three other methods, and in PBEsol on a mesh, in VASP (120 atoms): 26,614 s on 16 vCPUs (Intel Xeon)."]}